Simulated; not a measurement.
{"formula": "YICl2", "space_group": "C2/m", "property": "refractive index and optical absorption", "method": {"name": "r²SCAN+rVV10 by independent particles, moved to HSE06's gap, without excitons, local fields, phonons or spin–orbit coupling", "program": "dft", "known_error": "In our tests on 54 crystals with direct gaps over 1.2 eV, it missed the refractive index measured below the gap by 3% on average, while Abbe numbers were about a quarter too high, and absorption near the edge was often only half the measured."}, "notes": ["Local fields would lower the index and the absorption most for light polarised perpendicular to its layers. In our tests on four layered semiconductors, that index less the one within the layers was 0.2 to 0.6 too high, so a large birefringence may be half the real one, and a small one many times too small or of the wrong sign. If p, d or f levels of I form a band edge, spin–orbit coupling mixes them, which can brighten a weak or forbidden transition, though not one that parity forbids, and can shrink the spread between polarisations.", "The onsets rest on HSE06's gap, which is too narrow in such halides, and leave out excitons, which lower a real edge and so take back part of that error. In our tests on five, that gap lay from 1.5 eV under the measured edge of absorption to 0.3 above it.", "Coordinates of k are in the reciprocal axes of the conventional cell.", "The remaining notes are on the crystal's structure and ground state.", "The gap of a halide in r²SCAN+rVV10 is typically 25 to 35% too narrow, by our tests.", "With spin–orbit coupling a gap in r²SCAN+rVV10 is usually too narrow, so it needn't be nearer the real one than the gap without."], "caution": "Some of these results are doubtful; see the notes after them.", "structure": {"cell": {"a": 6.738, "b": 12.883, "c": 6.453, "beta": 101.52}, "sites": [["Y", "4g", 0, 0.1686, 0], ["I", "4i", 0.2237, 0, 0.2785], ["Cl", "8j", 0.2767, 0.1888, 0.7659]], "relaxed_in": "r²SCAN+rVV10", "starting_structure": "a calculated one from the Open Quantum Materials Database"}, "values": {"refractive_index_at_long_wavelengths": 1.86, "electronic_permittivity": 3.47, "refractive_index_at_589_nm": 1.91, "refractive_index_at_589_nm_by_polarisation": {"at 38° from c": 1.84, "at 50° from a": 1.94, "along b": 1.95}, "birefringence_at_long_wavelengths": 0.095, "birefringence_at_589_nm": 0.113, "abbe_number": 25, "onset_of_direct_absorption_at_1_per_μm_eV": 4.65, "onset_above_band_gap_eV": 0.27, "onset_of_direct_absorption_at_10_per_μm_eV": 4.73, "direct_absorption_at_589_nm_per_μm": 0, "efficiency_of_an_ideal_solar_cell_0.5_μm_thick_by_direct_absorption_percent": 0.0}, "ground_state": {"method": "r²SCAN+rVV10", "program": "dft", "energy_above_hull_meV_per_atom": 22, "magnetic_order": "none"}, "notes_on_the_results": {"notes": ["Every transition is moved up by 0.68 eV, which makes the least direct gap 4.58 eV, as in HSE06. The band gap in HSE06 is 4.38 eV, and without phonons nothing is absorbed between the two.", "The transition across r²SCAN+rVV10's least direct gap, at a point near k = (0.15, 1, −0.18), is weak: its Kane energy 2|p|²/m is 0.06 eV, as a mean over polarisations. The first transition at that point whose mean Kane energy is 1 eV or more lies 0.17 eV higher.", "Some polarisation reaches 1 per μm at 4.61 eV, and at 4.74 eV all of them do, a spread of 0.13 eV. The first polarisation lies at 25° from a and the last at 32° from a, 57° apart.", "Up to 12 eV, the mean ε₂, smoothed by 0.1 eV, has peaks of 3.3 at 5.7 eV, 4.8 at 7.5 eV, 4.6 at 8.2 eV and 4.4 at 10.1 eV.", "Spin–orbit coupling, which is left out, narrows the least direct gap by 0.24 eV, and may move the onsets by as much."]}, "run_times": {"this_property": ["HSE06 single point with band energies (8 atoms, 3×3×3 k-mesh, bands at 7 k-points): 13 s on 16 vCPUs (Intel Xeon).", "r²SCAN+rVV10 single point with independent-particle optics (8 atoms, 80 k-points, 100 bands, k·p interpolation between the k-points): 76 s on 4 vCPUs (Intel Xeon).", "r²SCAN+rVV10 single point with independent-particle optics (8 atoms, 80 k-points, 1 k-point for the optics, 33 empty bands): 34 s on 4 vCPUs (Intel Xeon).", "Together these used 11 vCPU-minutes."]}}